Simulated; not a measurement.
{"formula": "CeIrAlH2", "space_group": "P6_3/mmc", "property": "a calculation that gave no result", "of": {"calculation": "magnetocrystalline anisotropy", "settings": {"functional": "r2SCAN", "self-consistent": false}}, "method": {"name": "magnetocrystalline anisotropy, for the crystal as relaxed in r²SCAN", "program": "dft"}, "notes": ["The remaining notes are on the crystal's structure and ground state.", "r²SCAN leaves the 4f electron of trivalent Ce at the Fermi level, which can make an insulator a metal. A partly filled 4f shell has several states in r²SCAN, and a calculation can end in one that is up to 0.1 eV per atom above the lowest.", "r²SCAN can give a metal moments that are too large, or that the real one lacks, and can choose the wrong order."], "caution": "The crystal's structure or ground state is in some doubt; see the notes after the results.", "structure": {"cell": {"a": 4.392, "c": 8.348}, "sites": [["Ce", "2a", 0, 0, 0], ["Ir", "2c", "1/3", "2/3", 0.25], ["Al", "2d", "1/3", "2/3", 0.75], ["H", "4f", "1/3", "2/3", 0.0484]], "relaxed_in": "r²SCAN", "starting_structure": "a calculated one from the Open Quantum Materials Database"}, "ground_state": {"method": "r²SCAN", "program": "dft", "energy_above_hull_meV_per_atom": 76, "magnetic_order": "antiferromagnetic", "kind_of_order_is_decided_in_this_method": false}, "notes_on_the_results": {"notes": ["The anisotropy is not settled, since the spins' response to spin–orbit coupling could not be solved.", "The remaining notes are on the crystal's structure and ground state.", "The magnetic order is undecided, since the states that were compared may fill their orbitals differently."]}, "run_times": {"this_calculation": ["r²SCAN single point with force-theorem magnetic anisotropy, stopped by an error (20 atoms, 180 k-points, spin-polarised): 68 s on 16 vCPUs (AMD EPYC)."]}}